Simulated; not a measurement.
{"formula": "IrCu2Ga8", "space_group": "C2/m", "property": "plasma frequency and Fermi velocity", "method": {"name": "r²SCAN", "program": "The DFT code and BoltzTraP2 26.3.1", "known_error": "In our tests on 28 metals, its plasma frequencies missed the measured ones by 13% in the median and were mostly too high, most of all in the magnets Fe and FeSn, at 1.7 and 2.6 times the measured."}, "notes": ["BoltzTraP2 interpolated the bands from 2482 irreducible k-points. The sums over the Fermi surface are at 300 K, without spin–orbit coupling. The plasma frequency is Drude's, unscreened. All electrons are taken to have one mean free path λ, which isn't calculated. Correlations that make electrons heavier are left out."], "structure": {"cell": {"a": 16.835, "b": 4.038, "c": 5.33, "beta": 100.78}, "sites": [["Ir", "2a", 0, 0, 0], ["Cu", "4i", 0.3045, 0, 0.3765], ["Ga", "4i", 0.1228, 0, 0.7956], ["Ga", "4i", 0.135, 0, 0.3224], ["Ga", "4i", 0.2867, 0, 0.8676], ["Ga", "4i", 0.4955, 0, 0.725]], "relaxed_in": "r²SCAN", "starting_structure": "a calculated one from the Alexandria database"}, "values": {"plasma_frequency_eV": 5.68, "rms_fermi_velocity_1e5_m_per_s": 8.42, "resistivity_times_mean_free_path_1e-16_ohm_m2": 13.6, "lowest_plasma_frequency_eV": 3.75, "highest_plasma_frequency_eV": 6.7, "resistivity_times_mean_free_path_along_best_axis_1e-16_ohm_m2": 10.1, "resistivity_times_mean_free_path_along_worst_axis_1e-16_ohm_m2": 27.7}, "ground_state": {"method": "r²SCAN", "program": "dft", "energy_above_hull_meV_per_atom": 102, "magnetic_order": "none"}, "notes_on_the_results": {"notes": ["The plasma frequency is 6.70 eV along b, 6.15 at 5° from the normal to the ab plane and 3.75 at 5° from a, with a root mean square of 5.68. On their own k-mesh, these sums have 0.28 states per eV and atom at the Fermi level.", "The resistivity times λ is 10.1 × 10⁻¹⁶ Ω m² along b, 11.7 at 4° from the normal to the ab plane and 27.7 at 4° from a, with a harmonic mean of 13.6."]}, "run_times": {"this_property": ["r²SCAN single point with band energies, 8 runs (11 atoms, 240 k-points): from 13 s (bands at 320 k-points) to 58 s (bands at 913 k-points) on 16 vCPUs, summing to 3.8 min.", "BoltzTraP2, band interpolation and Boltzmann transport, 4 runs (11 atoms, 9 bands): from 13 s (137 irreducible k-points) to 52 s (2,482 irreducible k-points) on 4 vCPUs (AMD EPYC), summing to 98 s.", "Together these used 67 vCPU-minutes."]}}